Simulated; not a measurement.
{"series": "Hf in the voids of amorphous W–N", "what_changes": "the share of N", "about": "These values are gathered from the members' own records, and the series may have further members that aren't given here. A pair of members is compared in the methods that have both. The methods disagree on it if two put it in opposite orders, each by more than any stated margin, and it's otherwise too close to tell if one is within that margin. Signs are counted likewise. A percentage is null where the mean size is within the margin. Agreement between methods doesn't show that they're right.", "quantities": [{"quantity": "the mean solution energy of an extra atom that was put into a void, against its element, in eV", "methods_and_checks": ["Plane-wave PAW DFT, on paths that a learned potential proposed, in cells of 100 to 120 atoms that learned potentials quenched. The other methods are single points on them, and PBEsol's and RPBE's are scaled to their own volumes. This missed its check. It rests on three loose measurements of Cu's activation energy, with a mark of 25% on average. The last probably includes the energy of solution, and our mean top over the element is 58% under it. We found no value that we could use for amorphous Ta–N, Ta–Si–N, Ti–Si–N, W–N or a carbide. In 32 scored cases in metallic glasses the same barrier was on average 53% off, and too low in all. So these single hops' barriers and rates shouldn't be taken for those of long-range diffusion. No solution energy was checked. Sites differ, so in nitrides and carbides a case's mean solution energy has a standard error of about 0.24 eV (34% of its typical size), and its mean barrier one of 0.23 eV (18%). In other hosts those are 0.16 eV (26%) and 0.18 eV (16%)."], "members": [{"member": "amorphous W₄N", "note": "In 2 of 6 places it took a host atom's site. Its record has doubts on 1 of 6 places.", "r²SCAN": -0.14, "PBEsol": -0.3, "RPBE": -0.03}, {"member": "amorphous W₂N", "note": "In 1 of 6 places it took a host atom's site. Its record has doubts on 1 of 6 places.", "PBEsol": -1.55, "RPBE": -1.1}, {"member": "amorphous WN", "note": "Its record has doubts on 1 of 6 places.", "r²SCAN": -2.34, "PBEsol": -2.62, "RPBE": -1.83}]}, {"quantity": "the mean barrier of the lowest single hop that was found from where it came to rest, in eV", "methods_and_checks": ["Plane-wave PAW DFT, on paths that a learned potential proposed, in cells of 100 to 120 atoms that learned potentials quenched. The other methods are single points on them, and PBEsol's and RPBE's are scaled to their own volumes. This missed its check. It rests on three loose measurements of Cu's activation energy, with a mark of 25% on average. The last probably includes the energy of solution, and our mean top over the element is 58% under it. We found no value that we could use for amorphous Ta–N, Ta–Si–N, Ti–Si–N, W–N or a carbide. In 32 scored cases in metallic glasses the same barrier was on average 53% off, and too low in all. So these single hops' barriers and rates shouldn't be taken for those of long-range diffusion. No solution energy was checked. Sites differ, so in nitrides and carbides a case's mean solution energy has a standard error of about 0.24 eV (34% of its typical size), and its mean barrier one of 0.23 eV (18%). In other hosts those are 0.16 eV (26%) and 0.18 eV (16%)."], "members": [{"member": "amorphous W₄N", "note": "In 2 of 6 places it took a host atom's site. Its record has doubts on 1 of 6 places.", "r²SCAN": 3.19, "PBEsol": 3.2, "RPBE": 2.93}, {"member": "amorphous W₂N", "note": "In 1 of 6 places it took a host atom's site. Its record has doubts on 1 of 6 places.", "r²SCAN": 2.26, "PBEsol": 2.34, "RPBE": 1.94}, {"member": "amorphous WN", "note": "Its record has doubts on 1 of 6 places.", "r²SCAN": 1.82, "PBEsol": 1.71, "RPBE": 1.62}], "agreement": {"margin": 0.05, "all methods": {"on_each_member's_sign": {"agree": 3, "disagree": 0}, "on_each_pair's_order": {"agree": 3, "disagree": 0}}, "PBEsol against r²SCAN": {"on_each_member's_sign": {"agree": 3, "disagree": 0}, "on_each_pair's_order": {"agree": 3, "disagree": 0}, "mean_difference": -0.00667, "mean_absolute_difference_as_percent_of_the_mean_size": 2.8, "mean_absolute_difference_in_changes_between_members_as_percent_of_their_mean_size": 13.9}, "RPBE against r²SCAN": {"on_each_member's_sign": {"agree": 3, "disagree": 0}, "on_each_pair's_order": {"agree": 3, "disagree": 0}, "mean_difference": -0.26, "mean_absolute_difference_as_percent_of_the_mean_size": 10.7, "mean_absolute_difference_in_changes_between_members_as_percent_of_their_mean_size": 8.8}}}, {"quantity": "the mean energy at that hop's top, against the guest's element, in eV", "methods_and_checks": ["Plane-wave PAW DFT, on paths that a learned potential proposed, in cells of 100 to 120 atoms that learned potentials quenched. The other methods are single points on them, and PBEsol's and RPBE's are scaled to their own volumes. This missed its check. It rests on three loose measurements of Cu's activation energy, with a mark of 25% on average. The last probably includes the energy of solution, and our mean top over the element is 58% under it. We found no value that we could use for amorphous Ta–N, Ta–Si–N, Ti–Si–N, W–N or a carbide. In 32 scored cases in metallic glasses the same barrier was on average 53% off, and too low in all. So these single hops' barriers and rates shouldn't be taken for those of long-range diffusion. No solution energy was checked. Sites differ, so in nitrides and carbides a case's mean solution energy has a standard error of about 0.24 eV (34% of its typical size), and its mean barrier one of 0.23 eV (18%). In other hosts those are 0.16 eV (26%) and 0.18 eV (16%)."], "members": [{"member": "amorphous W₄N", "note": "In 2 of 6 places it took a host atom's site. Its record has doubts on 1 of 6 places.", "r²SCAN": 3.06, "PBEsol": 2.9, "RPBE": 2.91}, {"member": "amorphous W₂N", "note": "In 1 of 6 places it took a host atom's site. Its record has doubts on 1 of 6 places.", "r²SCAN": 0.89, "PBEsol": 0.79, "RPBE": 0.84}, {"member": "amorphous WN", "note": "Its record has doubts on 1 of 6 places.", "PBEsol": -0.91, "RPBE": -0.21}]}]}